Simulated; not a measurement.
{"material": "amorphous SiO₂/largely crystalline HfO₂ with an oxide layer of 75% Ge and 25% Gd", "family": "dipole layers between amorphous silica and largely crystalline hafnia", "design": {"dopant": "Gd", "codopant": "Ge", "share": 75}, "added_cations_1e14_per_cm2": {"Gd": 1.81, "Ge": 5.44}, "method": "Learned potentials made this structure. NEP89 quenched the two films, and PET-MAD relaxed them, and then, with every mass set to 25 u, melted the middle of the stack at 5000 K, held it at 3200 K for 4.5 ps, cooled it to 1400 K in 9 ps and then to 100 K, and relaxed it. r²SCAN in VASP at 420 eV (PAW, Γ point, dipole correction) then relaxed it for up to 12 steps, towards 0.12 eV/Å. Atoms tagged 0 stayed where the potentials put them, and those tagged 2 moved as one body. A threshold shift is the vacuum step of a blank, which is the same stack with a layer of HfO₂, less this stack's. The learned potential is poor for open 4f shells, so it melted Y in place of Gd, and only the DFT relaxation tells the two apart. There Gd is trivalent, with its 4f electrons held in the core, so their levels are left out of the gap. Our DFT code has no PAW file of Eu, Gd or Yb with 4f in the core, so VASP calculated these cells. The undoped ones are our DFT code's.", "check_against_measurements": "This method missed its check: for six elements, differences between mean shifts were 0.32 V off, where 0.25 was allowed and predicting no change gives 0.44. That supports a large change's direction, and not its size. The other quantities are unchecked. Measured with Gd alone, in other stacks: about −0.35 V from a cap of unknown dose, though +0.11 V without the gate's silicon overlayer (Caraveo-Frescas et al., Applied Physics Letters, 2012). No measured shift was compared for Ge.", "limits": "There is no silicon channel, gate metal or fixed charge, and the layer was put at the interface by hand. The potentials have no explicit long-range electrostatics. PET-MAD's energies favour large dipoles more than r²SCAN's do, so it probably exaggerates differences between layers. The slab's free faces can set its gap. The melt's height is fixed by an assumed volume for each oxide, which the added thickness mostly repeats.", "note": "This is one small glass. Its step scatters from glass to glass by 0.6 to 1.2 V, depending on the layer, so only the mean of many is a prediction. A state's shares are of its weight inside VASP's PAW spheres, and another division would give other shares.", "zero_of_the_shifts": "The blank only adds HfO₂ to HfO₂, which should shift nothing, yet its vacuum step lies 0.26 ± 0.05 V from that of the stack with no layer, for an unknown cause. So the zero of these shifts is unsure by about that much, and those from the blank were mostly more negative than the measured ones. This layer's mean shift is negative from the blank and positive from the stack with no layer, so the calculation doesn't show which way it moves a threshold.", "threshold_shift_of_all_cells_V": {"mean": -0.176, "standard_error": 0.08, "cells": 125, "mean_from_the_stack_with_no_layer": 0.092}, "r2SCAN": {"vacuum_step_hafnia_less_silica_eV": -0.851, "slab_gap_eV": 3.538, "highest_filled_state_shares": {"O": 0.91, "Si": 0.0, "Hf": 0.08, "Ge": 0.01, "Gd": 0.01}, "lowest_empty_state_shares": {"O": 0.48, "Si": 0.02, "Hf": 0.11, "Ge": 0.36, "Gd": 0.03}, "threshold_shift_V": 0.084, "largest_force_left_eV_per_angstrom": 0.12, "dopants": {"Gd": {"effective_coordination_number": 5.03, "oxygen_bond_angstrom": 2.299, "share_of_its_oxygens_on_Si": 0.18, "share_of_its_oxygens_on_Hf": 0.73}, "Ge": {"effective_coordination_number": 4.06, "oxygen_bond_angstrom": 1.774, "share_of_its_oxygens_on_Si": 0.19, "share_of_its_oxygens_on_Hf": 0.67}}, "Si_O_Si_bridges": 43, "oxygens_on_one_Si": 10, "O_O_bonds": 0}, "structure_from_the_learned_potentials": {"cell_angstrom": [10.5, 10.5, 29.0], "elements": "O Si Si O O Si Si O O Si O O O O O O Si Si O O O O O Si O O O O O Si O O Si Si Si O O O O O Si O Si O O Si O Si O O O O O O Si Si Si O Si O Si O O O O O Si Si Si O O O O O Hf O O O O O Hf O Hf O Hf O O O O Hf O O O O O Hf O Hf Hf O Hf O O Hf Hf O O O O Hf O O Hf O O Hf Hf O Hf Hf O Hf Hf O O O Hf O O O O Hf O Hf O O Hf Hf O O O O O O O O O O Ge O Ge O O Ge Gd Gd O O O Ge Ge O O O Ge O O", "tags": "10001001011011011111001100001111101001110010110010011001110010110010011122221221212122121122222112222121121211221221121211111121211221122211111111111111111111111111111", "positions_angstrom": [[1.576, 3.159, 10.779], [0.858, 0.258, 6.465], [0.683, 7.931, 6.118], [0.767, 7.976, 7.748], [9.026, 9.01, 14.281], [5.648, 7.048, 6.372], [1.409, 3.101, 6.53], [4.694, 5.702, 12.414], [6.904, 7.275, 5.32], [2.23, 0.202, 10.679], [10.282, 4.728, 11.793], [8.52, 2.298, 7.993], [3.127, 0.08, 12.003], [5.822, 10.398, 11.801], [2.857, 6.079, 7.837], [2.084, 9.219, 9.964], [2.518, 4.106, 14.419], [4.46, 9.754, 12.453], [0.015, 6.731, 16.694], [9.973, 9.274, 9.586], [10.346, 3.455, 6.272], [1.143, 9.414, 5.584], [0.66, 0.684, 10.918], [9.976, 10.054, 11.015], [4.306, 6.373, 5.716], [8.108, 4.556, 6.771], [7.948, 8.412, 7.404], [8.141, 2.042, 5.52], [8.414, 10.45, 11.233], [7.722, 2.647, 9.365], [7.686, 4.924, 11.82], [1.883, 5.699, 10.44], [4.891, 6.88, 11.363], [8.178, 8.204, 5.784], [6.89, 0.042, 10.613], [1.36, 10.481, 7.988], [1.685, 6.778, 5.59], [2.993, 1.314, 9.746], [6.538, 9.467, 9.434], [2.118, 4.547, 12.939], [8.206, 0.493, 6.073], [6.148, 6.028, 7.52], [8.942, 3.84, 11.854], [6.993, 0.261, 7.168], [2.541, 0.901, 15.741], [1.36, 4.576, 11.5], [1.627, 2.932, 8.118], [8.802, 3.104, 6.596], [8.926, 7.209, 11.753], [5.395, 8.51, 7.101], [6.852, 3.969, 9.022], [8.821, 2.928, 10.534], [4.287, 6.548, 9.9], [9.749, 0.4, 6.588], [2.838, 5.842, 6.243], [2.48, 2.815, 9.477], [7.846, 6.339, 10.91], [6.473, 7.128, 11.074], [6.639, 9.308, 7.837], [1.596, 1.596, 5.897], [1.3, 1.843, 16.071], [2.412, 4.269, 5.958], [4.274, 8.259, 11.894], [6.75, 1.498, 9.915], [9.667, 7.594, 5.594], [8.064, 9.692, 5.079], [3.14, 5.588, 9.36], [0.899, 9.18, 8.839], [7.376, 5.182, 8.089], [8.18, 6.031, 9.319], [1.425, 3.167, 15.112], [3.586, 4.008, 9.362], [4.566, 6.507, 22.11], [4.236, 8.257, 23.921], [3.087, 10.007, 23.495], [7.045, 4.757, 23.875], [7.085, 6.387, 14.787], [9.489, 8.26, 23.918], [7.087, 10.011, 21.915], [9.307, 4.036, 16.274], [0.424, 1.257, 22.389], [8.432, 9.974, 18.075], [5.68, 4.756, 22.396], [8.435, 8.133, 19.846], [3.09, 3.007, 23.493], [1.792, 4.763, 23.871], [2.382, 5.502, 15.431], [7.093, 6.501, 21.913], [5.269, 8.42, 16.393], [8.678, 2.613, 15.146], [4.563, 3.007, 22.102], [4.562, 10.01, 22.11], [9.815, 6.511, 22.105], [1.791, 1.257, 23.861], [9.488, 4.763, 23.921], [1.316, 3.019, 19.523], [3.191, 6.612, 17.947], [8.343, 6.508, 23.498], [5.678, 1.26, 22.4], [9.486, 1.253, 23.917], [8.342, 3.008, 23.503], [6.726, 3.086, 15.13], [1.838, 3.011, 21.909], [4.497, 3.112, 19.517], [7.178, 6.48, 19.78], [7.094, 3.008, 21.917], [0.586, 4.84, 20.4], [9.814, 3.011, 22.113], [6.023, 6.673, 18.118], [7.52, 2.766, 19.816], [9.808, 10.008, 22.1], [7.047, 8.257, 23.867], [3.58, 9.714, 15.789], [1.838, 10.004, 21.908], [1.842, 6.507, 21.908], [5.189, 2.609, 16.299], [9.551, 8.102, 18.035], [4.232, 1.262, 23.921], [4.536, 8.205, 18.661], [3.09, 6.506, 23.496], [1.062, 4.797, 18.081], [6.819, 9.896, 16.813], [1.931, 6.28, 19.722], [5.07, 5.596, 15.96], [8.774, 6.088, 18.426], [0.053, 9.389, 16.711], [0.429, 4.762, 22.394], [3.285, 9.579, 17.846], [1.795, 8.259, 23.865], [5.736, 1.626, 20.317], [0.628, 1.283, 20.278], [8.342, 10.007, 23.497], [7.044, 1.262, 23.876], [7.424, 9.892, 19.871], [5.888, 9.881, 18.566], [4.235, 4.753, 23.916], [0.428, 8.261, 22.39], [5.676, 8.259, 22.397], [0.629, 7.996, 19.374], [3.77, 3.691, 17.42], [6.181, 4.631, 20.197], [3.043, 1.818, 19.434], [8.351, 1.099, 20.156], [10.431, 1.243, 15.24], [7.765, 8.068, 16.698], [0.316, 6.777, 13.88], [0.122, 9.168, 12.21], [8.826, 3.033, 13.242], [1.143, 6.996, 15.426], [0.998, 2.106, 17.606], [9.816, 4.755, 17.813], [5.914, 8.084, 20.289], [3.151, 8.042, 20.045], [9.78, 7.939, 13.089], [5.952, 4.882, 13.848], [1.999, 10.146, 19.583], [9.18, 3.526, 18.956], [8.096, 0.609, 15.646], [3.115, 4.541, 19.881], [6.388, 6.938, 16.287], [3.575, 5.347, 16.856], [4.532, 9.787, 14.034], [6.146, 2.822, 18.086], [4.034, 3.569, 14.635], [9.626, 10.138, 15.493], [2.297, 8.254, 15.324], [5.251, 0.676, 16.239]]}, "structure_after_r2SCAN": {"cell_angstrom": [10.5, 10.5, 29.0], "elements": "O Si Si O O Si Si O O Si O O O O O O Si Si O O O O O Si O O O O O Si O O Si Si Si O O O O O Si O Si O O Si O Si O O O O O O Si Si Si O Si O Si O O O O O Si Si Si O O O O O Hf O O O O O Hf O Hf O Hf O O O O Hf O O O O O Hf O Hf Hf O Hf O O Hf Hf O O O O Hf O O Hf O O Hf Hf O Hf Hf O Hf Hf O O O Hf O O O O Hf O Hf O O Hf Hf O O O O O O O O O O Ge O Ge O O Ge Gd Gd O O O Ge Ge O O O Ge O O", "tags": "10001001011011011111001100001111101001110010110010011001110010110010011122221221212122121122222112222121121211221221121211111121211221122211111111111111111111111111111", "positions_angstrom": [[1.677, 3.142, 10.753], [0.858, 0.258, 6.465], [0.683, 7.931, 6.118], [0.767, 7.976, 7.748], [8.972, 8.872, 14.247], [5.648, 7.048, 6.372], [1.409, 3.101, 6.53], [4.734, 5.727, 12.334], [6.904, 7.275, 5.32], [2.264, 0.213, 10.63], [10.33, 4.68, 11.748], [8.52, 2.298, 7.993], [3.165, 0.118, 11.95], [5.849, 10.414, 11.811], [2.857, 6.079, 7.837], [2.1, 9.217, 9.948], [2.453, 3.995, 14.343], [4.467, 9.744, 12.399], [-0.101, 6.637, 16.586], [9.983, 9.289, 9.599], [10.346, 3.455, 6.272], [1.143, 9.414, 5.584], [0.699, 0.705, 10.878], [10.002, 10.092, 11.017], [4.306, 6.373, 5.716], [8.108, 4.556, 6.771], [7.948, 8.412, 7.404], [8.141, 2.042, 5.52], [8.436, 10.485, 11.227], [7.725, 2.65, 9.361], [7.734, 4.964, 11.756], [1.958, 5.68, 10.405], [4.956, 6.905, 11.291], [8.178, 8.204, 5.784], [6.91, 0.052, 10.615], [1.36, 10.481, 7.988], [1.685, 6.778, 5.59], [3.05, 1.293, 9.672], [6.565, 9.476, 9.434], [2.155, 4.546, 12.883], [8.206, 0.493, 6.073], [6.148, 6.028, 7.52], [8.957, 3.853, 11.822], [6.993, 0.261, 7.168], [2.459, 0.802, 15.664], [1.408, 4.56, 11.453], [1.627, 2.932, 8.118], [8.802, 3.104, 6.596], [9.039, 7.22, 11.621], [5.395, 8.51, 7.101], [6.852, 3.969, 9.022], [8.834, 2.93, 10.511], [4.389, 6.514, 9.826], [9.749, 0.4, 6.588], [2.838, 5.842, 6.243], [2.544, 2.802, 9.432], [7.899, 6.37, 10.853], [6.542, 7.178, 11.044], [6.639, 9.308, 7.837], [1.596, 1.596, 5.897], [1.19, 1.734, 15.94], [2.412, 4.269, 5.958], [4.299, 8.292, 11.738], [6.753, 1.506, 9.914], [9.667, 7.594, 5.594], [8.064, 9.692, 5.079], [3.21, 5.569, 9.331], [0.899, 9.18, 8.839], [7.376, 5.182, 8.089], [8.212, 6.033, 9.268], [1.331, 3.031, 14.947], [3.657, 3.987, 9.292], [4.318, 6.292, 21.967], [3.988, 8.042, 23.778], [2.84, 9.792, 23.352], [6.797, 4.542, 23.732], [7.01, 6.218, 14.713], [9.242, 8.045, 23.775], [6.84, 9.796, 21.772], [9.171, 3.86, 16.178], [0.176, 1.042, 22.246], [8.284, 9.799, 17.992], [5.433, 4.541, 22.253], [8.226, 7.918, 19.72], [2.843, 2.792, 23.35], [1.545, 4.548, 23.728], [2.278, 5.365, 15.367], [6.846, 6.286, 21.77], [5.139, 8.268, 16.27], [8.567, 2.456, 15.053], [4.316, 2.792, 21.959], [4.314, 9.795, 21.967], [9.567, 6.296, 21.962], [1.544, 1.042, 23.718], [9.241, 4.548, 23.778], [1.122, 2.818, 19.412], [3.034, 6.433, 17.853], [8.096, 6.292, 23.355], [5.431, 1.044, 22.257], [9.239, 1.038, 23.774], [8.094, 2.793, 23.36], [6.629, 2.887, 15.097], [1.59, 2.796, 21.766], [4.28, 2.914, 19.404], [6.978, 6.28, 19.664], [6.846, 2.793, 21.774], [0.368, 4.635, 20.27], [9.566, 2.796, 21.97], [5.852, 6.497, 18.002], [7.292, 2.555, 19.712], [9.56, 9.792, 21.957], [6.8, 8.042, 23.724], [3.493, 9.609, 15.715], [1.59, 9.789, 21.765], [1.595, 6.292, 21.765], [5.058, 2.43, 16.205], [9.376, 7.913, 17.931], [3.985, 1.047, 23.778], [4.357, 8.021, 18.556], [2.843, 6.291, 23.353], [0.871, 4.641, 17.979], [6.695, 9.726, 16.723], [1.731, 6.066, 19.604], [4.96, 5.456, 15.837], [8.593, 5.909, 18.305], [-0.05, 9.283, 16.713], [0.181, 4.546, 22.251], [3.161, 9.42, 17.737], [1.547, 8.044, 23.722], [5.504, 1.419, 20.186], [0.399, 1.102, 20.142], [8.094, 9.792, 23.354], [6.797, 1.046, 23.733], [7.247, 9.684, 19.763], [5.742, 9.661, 18.45], [3.987, 4.538, 23.773], [0.18, 8.046, 22.247], [5.429, 8.044, 22.254], [0.414, 7.791, 19.298], [3.648, 3.533, 17.31], [5.962, 4.434, 20.072], [2.828, 1.643, 19.299], [8.127, 0.904, 20.059], [10.335, 1.103, 15.112], [7.631, 7.904, 16.612], [0.332, 6.709, 13.766], [0.13, 9.233, 12.24], [8.729, 3.039, 13.193], [1.075, 6.887, 15.365], [0.835, 1.993, 17.466], [9.623, 4.551, 17.751], [5.706, 7.867, 20.172], [2.956, 7.849, 19.915], [9.816, 7.911, 13.023], [5.924, 4.703, 13.733], [1.731, 9.906, 19.419], [8.945, 3.327, 18.856], [7.995, 0.467, 15.592], [2.909, 4.346, 19.765], [6.254, 6.786, 16.186], [3.487, 5.194, 16.756], [4.479, 9.691, 13.976], [5.966, 2.62, 17.99], [3.955, 3.425, 14.556], [9.535, 10.016, 15.467], [2.231, 8.146, 15.266], [5.15, 0.507, 16.171]]}, "run_times": ["melt and quench of 2 cells with the learned potential PET-MAD, 64 runs (167 atoms): 2,115 to 6,260 s each on 4 vCPUs (AMD EPYC, Intel Xeon).", "r²SCAN relaxation in VASP, 127 runs (167 atoms): 898 to 16,058 s each on 16 vCPUs (AMD EPYC, Intel Xeon).", "HSE06 single point in VASP, 4 runs (167 atoms): 1,691 to 2,529 s each on 16 vCPUs (AMD EPYC).", "r²SCAN relaxation in VASP, with no result as it passed its time limit: 24,004 s on 16 vCPUs (AMD EPYC)."]}